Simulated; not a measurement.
{"formula": "Na2PaSb2Se6", "space_group": "C2/m", "property": "Mössbauer parameters", "of": {"nucleus": "121Sb"}, "method": {"name": "r²SCAN+rVV10", "program": "dft", "known_error": "In our tests its isomer shifts missed 16 measured ones by 0.5 mm/s on average, and its quadrupole couplings missed 83 measured ones of various elements, three of them Sb's, by 10% in the median."}, "notes": ["The parameters are for atoms at rest. Velocities are for the γ ray of 37.13 keV. The coupling is eQVzz, for the ground level's tabulated quadrupole moment Q of −543 mb (Stone, IAEA, INDC(NDS)-0833, 2021).", "The hyperfine field rests on the calculated magnetic order, leaves out its orbital and dipolar parts, and isn't given as a value. At Sb in Pd₂MnSb it was 15% too large (Phys. Rev. C 13, OSTI 7362589).", "The isomer shift is against InSb, from the density at the nucleus by a straight line that is fitted to the measured shifts of 16 sites. In our tests that line put InSb itself at +0.47 mm/s, and not at zero. How well it ranks similar crystals hasn't been tested.", "Spin–orbit coupling is left out, which can move the gradients at and beside Pa and Sb. In our tests it moved some heavy elements' by next to nothing, and Bi's in Bi₂Se₃ by over half.", "The gradients are those of the magnetic state, whose order, uneven filling of the orbitals or slight distortion can give a site a gradient or an asymmetry that the structure's symmetry forbids.", "The remaining notes are on the crystal's structure and ground state.", "Few compounds of Pa have been made, so a missing competing phase is likelier than usual.", "A partly filled 5f shell has several states in r²SCAN, and a calculation can end in one that is up to 0.1 eV per atom above the lowest, with another gap and another ranking of the magnetic orders.", "r²SCAN puts the filled 5f levels of protactinium too high and the empty ones too low, so the real gap may be much wider than r²SCAN's.", "With spin–orbit coupling a gap in r²SCAN+rVV10 is usually too narrow, so it needn't be nearer the real one than the gap without.", "r²SCAN+rVV10 can choose the wrong magnetic order, or give one to a crystal that really has none."], "caution": "The crystal's structure or ground state is in some doubt; see the notes after the results.", "structure": {"cell": {"a": 7.174, "b": 12.437, "c": 7.304, "beta": 109.89}, "sites": [["Na", "4g", 0, 0.1682, 0], ["Pa", "2c", 0, 0, 0.5], ["Sb", "4h", 0, 0.3307, 0.5], ["Se", "4i", 0.2482, 0, 0.2668], ["Se", "8j", 0.2452, 0.168, 0.7323]], "relaxed_in": "r²SCAN+rVV10", "starting_structure": "a calculated one from the Alexandria database"}, "values": {"sites": {"Sb": {"isomer_shift_mm_per_s": -8.24, "quadrupole_coupling_mm_per_s": -1.59, "Vzz_1e21_V_per_m2": 3.63, "asymmetry": 0.67, "Vzz_axis": "towards a neighbouring Se", "contact_hyperfine_field_T": null}}}, "ground_state": {"method": "r²SCAN+rVV10", "program": "dft", "energy_above_hull_meV_per_atom": 45, "magnetic_order": "ferromagnetic", "kind_of_order_is_decided_in_this_method": false}, "notes_on_the_results": {"notes": ["At Sb the calculation gives a contact hyperfine field of −5.7 T, counted as positive along the crystal's net spin moment.", "By Löwdin's projections, Sb's valence shell holds 1.95 s and 2.34 p electrons, of which the p orbital along the axis of Vzz holds 0.76 electrons, and the two across it 0.79 each on average. These counts move charge from anions to cations, so they compare only between sites with like neighbours, and to about 0.03 electron. In our tests an imbalance of under 0.2 electron followed the gradient poorly. In a few test crystals an s electron was worth about −19 mm/s of shift, and a p electron +1.", "The remaining notes are on the crystal's structure and ground state.", "The ground state's moments on protactinium are the spins alone, without the orbital moments that spin–orbit coupling brings. The real moments on protactinium, and their order, may be quite different, or they may vanish.", "The magnetic order is undecided, since the lowest states are too close to rank with confidence.", "The magnetic order is in doubt, since the runs that ranked the orders may have filled the orbitals differently."]}, "run_times": {"this_property": ["r²SCAN+rVV10 single point with electric field gradients (11 atoms, 135 k-points, spin-polarised): 62 s on 16 vCPUs (Intel Xeon).", "r²SCAN+rVV10 single point (11 atoms, 135 k-points, spin-polarised): 76 s on 16 vCPUs (Intel Xeon).", "Together these used 37 vCPU-minutes."]}}